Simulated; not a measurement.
{"formula": "WO3", "space_group": "P2_1/c", "property": "point defect", "of": {"defect": "Ta on W's site", "site": ["W", "4e", 0.0331, 0.0301, 0.2807]}, "method": {"name": "r²SCAN supercell at one k-point, searched from several starting structures in PBEsol, relaxed in VASP, given its energies by single points in our DFT code, corrected for its size, and set against HSE06's band edges, with VASP's changes of energy in a larger supercell of 128 atoms", "program": "VASP 6.6.1 for the supercells' structures, with our DFT code for their energies, our DFT code for the band edges and the permittivity, and pydefect 0.10.1 for the correction", "known_error": "Twenty-four acceptors' levels were 0.26 eV from measured ones on average, and mostly too deep; formation energies were 0.5 eV off for Schottky and Frenkel pairs, nearly all in halides, and a like calculation of neutral oxygen vacancies was 0.8 eV off; those tests had no larger supercell, with which 21 acceptors' error fell from 0.22 to 0.16 eV. All those tests but the oxygen vacancies' had VASP's energies for the supercells, and not our DFT code's. The cells weren't relaxed again in our DFT code, which would usually change the energies only slightly."}, "notes": ["Where Ta has a partly filled d or f shell, its levels are less sure, since r²SCAN misplaces such a shell.", "The remaining notes are on the crystal's structure and ground state.", "The gap in r²SCAN is typically 20 to 30% too narrow, by our tests."], "caution": "Some of these results are doubtful; see the notes after them.", "structure": {"cell": {"a": 7.341, "b": 7.554, "c": 10.603, "beta": 133.12}, "sites": [["W", "4e", 0.0331, 0.0301, 0.2807], ["W", "4e", 0.4688, 0.5255, 0.7168], ["O", "4e", 0.0229, 0.2406, 0.7353], ["O", "4e", 0.2134, 0.0106, 0.9951], ["O", "4e", 0.2238, 0.0355, 0.5055], ["O", "4e", 0.2787, 0.5339, 0.2787], ["O", "4e", 0.2801, 0.5336, 0.7807], ["O", "4e", 0.5026, 0.7405, 0.2206]], "relaxed_in": "r²SCAN", "starting_structure": "a measured one from the Crystallography Open Database"}, "values": {"host_band_gap_eV": 2.9, "stable_charges": null, "transition_levels": [{"charges": "+2/+1", "above_valence_band_eV": null, "below_conduction_band_eV": null}, {"charges": "+1/-1", "above_valence_band_eV": null, "below_conduction_band_eV": null}], "formation_energy_with_fermi_level_at_valence_band_top_eV": {"+2": -0.53, "+1": null, "-1": 2.65}, "formation_energy_with_fermi_level_in_mid_gap_eV": 1.2, "growth_for_these_energies": {"favours_the_defect": "most", "chemical_potentials_from_elements_at_0_K_eV": {"Ta": -8.1, "W": -5.95}, "in_equilibrium_with": ["O₂ gas at 1000 K and 1 bar", "solid Ta₁₂WO₃₃ (structure by analogy)"]}, "unpaired_electrons": {"+2": 1, "+1": 0, "-1": 0}}, "ground_state": {"method": "r²SCAN", "program": "our DFT code", "energy_above_hull_meV_per_atom": 0, "magnetic_order": "none"}, "notes_on_the_results": {"notes": ["Charges from +3 to −1 were calculated, in a supercell of 64 atoms whose images lie 10.5 Å apart. There, at one mean-value k-point, away from Γ, VASP relaxed 107 defect structures with PBEsol, and then, with r²SCAN, the best at each charge that the defect held. A relaxation stops, often at its first step in the second functional, once it is predicted to gain under 4 meV more in the first or 8 meV in the second, and that gain is counted. One that runs out of steps may have up to 50 meV left. The size correction (after Kumagai and Oba) uses a static permittivity of 11 to over 200 by axis. Each of two sites of W had its own search through the charges. The numbers here are for the site W1, on which the defect costs least in r²SCAN, to within 0.05 eV, at a charge of +2.", "Aligned by the mean electrostatic potential, HSE06's valence-band top lies 0.67 eV below r²SCAN's, and its conduction-band bottom 0.30 eV above r²SCAN's, whose gap is 1.93 eV with the supercell's settings. These values leave out spin–orbit coupling, which narrows the ground state's gap by 0.08 eV. Unless it is said below, a deep level stays put while those edges move, so its depth changes by that edge's shift.", "The formation energies and levels are from single points in our DFT code with r²SCAN, at the same k-point, on the structures that VASP relaxed: the perfect cell's and the defect's at charges of +3, +2, +1, 0 and −1, and also as the trapped hole distorts it. The elements' energies are our DFT code's too, as the chemical potentials are. The structures, the spins, the orbitals that decide which states count, the changes in the larger supercell and the relaxation that follows a capture are VASP's. So are r²SCAN's own gap and band edges above. Any other structure's energy is VASP's, plus the two codes' difference at the nearest of those charges.", "With r²SCAN, VASP also relaxed the states that are stable or nearly so in a larger supercell, of 128 atoms whose images lie 13.0 Å apart, and corrected them likewise. That changed their energies by +0.02 eV at +2, +0.01 eV at +1, −0.02 eV at 0, +0.12 eV at 0 with the hole trapped, +0.02 eV at 0 with the hole trapped in another way and +0.02 eV at −1. The results include those changes, while the structures, the relaxation that follows a capture and any other state's energy are the first cell's. Counting from the valence-band top, the first cell alone gave (+2/−1) at 1.06 eV. Not all of that is settled.", "At a charge of −1, it has 6 O at 1.83 to 2.20 Å, where W had 6 O at 1.76 to 2.17 Å. At a charge of +2, with one unpaired electron and 88% of the atoms' spin on two O, it has 6 O at 1.85 to 2.19 Å, where W had 5 O at 1.76 to 2.07 Å, and lies 0.6 Å off the site, and one O atom has moved 1.3 Å off its site.", "The following capture's numbers are only for information, and aren't settled, since one of its two states is never stable. At a charge of 0 the defect can capture an electron from the conduction-band bottom, which frees 2.28 eV. The atoms then move, by 3.1 amu^½ Å in mass-weighted distance, and give 1.00 eV to phonons, so the emission peaks at 1.28 eV. Of that relaxation, 0.34 eV is the correction for the cell's size, mostly for the ions' polarisation beyond it. The motion and its forces are only those within the cell. By the forces that set off that motion, the phonons' mean energy is 60 meV, and so the Huang–Rhys factor is 16. That makes the band 0.58 eV wide at half its height in the cold, and 0.64 eV at 300 K. The two states' parabolas cross 0.41 eV up, which is the classical barrier to capture without light. Any error in HSE06's gap passes into these energies. This capture is at the level (0/−1), 0.63 eV above the valence-band top and 2.28 eV below the conduction-band bottom. That isn't among the levels above, since the state at a charge of 0 misses being stable by 0.44 eV where it comes nearest. In that state the hole traps itself. 60% of its orbital is on one O, with 22% in all on three more O nearby. The first O's bond to Ta, of 1.83 Å, lengthens by 0.12 Å, and its bond to W, of 2.02 Å, lengthens by 0.08 Å.", "The levels on the other site are only for information, and are from r²SCAN's energies in the first supercell, counted from HSE06's valence-band top. On W2 it costs 0.01 eV more in mid-gap, and has (+3/+2) at 0.19 eV; (+2/−1) at 1.06 eV.", "These further numbers aren't settled. A state at a charge of +3 isn't counted, since this method can't put a further, loosely held hole on the same footing as the trapped first one. If it is counted, then by r²SCAN's own states, at +3, +2, +1, 0 and −1, without the trapped one, (+3/+2) lies 0.22 eV above the valence-band top.", "The closed shell at a charge of +1 came out unstable beside a stable open one, from whose structure it wasn't started. So a lower form or spin of it may have been missed, and its energy and levels aren't settled.", "These numbers aren't settled, and are only for information. The charges that came out stable are +2 and −1. With the Fermi level at the valence-band top, the formation energy came out at 1.05 eV at a charge of +1. Counted from the valence-band top, the runs put the level (+2/−1) at 1.06 eV.", "With the Fermi level at the valence-band top, the formation energy is 2.02 eV at a charge of 0. By these runs that charge is never stable.", "O₂ is taken as no richer than at 1000 K and 1 bar, and all else is at 0 K. With the Fermi level less than 0.27 eV above the valence-band top, or less than 0.25 eV below the conduction-band bottom, its energy is below zero, so it would form until it had pushed the Fermi level back.", "Its structure at a charge of +1 isn't described here, and may differ by bonds that are broken or made. Only the nearest neighbours are listed, so longer bonds may be left out. An element's sites are numbered in the order in which the structure lists them. In such a compound of W, HSE06's gap may be too wide as well as too narrow, and the levels' depths err with it. The edges' error also passes into the formation energies of charged states, and of those with a shallow or localised carrier."]}, "run_times": {"this_property": ["Our DFT code, HSE06 single point with band energies (32 atoms, 3×3×3 k-mesh, bands at 6 k-points): 4.5 min on 16 vCPUs (AMD EPYC).", "Our DFT code, r²SCAN single point with band energies (32 atoms, 54 k-points, bands at 4 k-points): 7 s on 16 vCPUs (AMD EPYC).", "Our DFT code, r²SCAN single point with band energies (32 atoms, 54 k-points, bands at 12 k-points): 1.9 min on 4 vCPUs (Intel Xeon).", "Our DFT code, r²SCAN DFPT Γ-point phonons, permittivity and Born charges with their ground state (32 atoms, 36 k-points, 36-point k-mesh for the density and further k-points of its own for the field's response): 10 s on one H100 GPU.", "Our DFT code, r²SCAN DFPT Γ-point phonons with their ground state (32 atoms, 128 k-points): 2.9 min on 16 vCPUs (AMD EPYC).", "pydefect, finite-size charge corrections, 132 runs: 2 to 4 s each on 4 vCPUs, summing to 6.0 min.", "Our DFT code, r²SCAN single point, 7 runs (64 atoms, 1 k-point): from 19 s to 69 s (both of those: charged cell) on 4 vCPUs (Intel Xeon), summing to 4.9 min.", "Its runs, timed or not, include those on the perfect crystal, and any on an element, but not those behind its hull of competing phases."]}}